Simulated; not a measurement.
{"property": "hyperfine couplings of a paramagnetic defect, as ESR and ENDOR would see them", "host": "wurtzite GaN", "formula": "GaN", "defect": "Ca on a site of Ga", "symbol": "Ca_Ga", "charge": 0, "spin_S": "1/2", "method": "Every coupling is calculated by DFT, and not measured, in the plane-wave PAW program VASP 6.6.1 (a patched build), with the tensors as in Szász, Hornos, Marsman and Gali (Phys. Rev. B 88, 075202). Each is under its method's name: the screened hybrid HSE06; DD-PBE0, an unscreened hybrid with a share of 1/ε∞ = 0.184 of exact exchange (with ε∞ from r²SCAN in our DFT code); the meta-GGA r²SCAN; or the GGA PBEsol. With less exact exchange a trapped carrier tends to spread further. The cell has 156 sites, on r²SCAN's lattice from our DFT code, with the Γ point alone, a cutoff of 405 eV and the PAW files Ca_sv_GW, Ga_d_GW and N. The starting structure and the spin came from an earlier search over sites, shapes and spins, in r²SCAN and HSE06 in our DFT code. HSE06 relaxed it at that spin, aiming at forces under 0.05 eV/Å. Each method was then made self-consistent at that one structure and spin, from HSE06's orbitals. To show the one k-point's error, which is probably smaller in the hybrids, PBEsol was also run on a 2×2×2 Monkhorst–Pack mesh. The contact term includes VASP's perturbative term for the core's polarisation at N, which VASP finds with a GGA's potential in every method. It leaves out the frozen core's polarisation at Ca and Ga. The calculation is scalar-relativistic, with no spin–orbit coupling, and so has no g shift and no orbital term. It has no vibrations either. Nuclear spins, moments and abundances are from EasySpin's table, after Stone (IAEA INDC(NDS)-0658 and 0650).", "lab_check": "For nuclei other than transition-metal guests' own, the method passed its check against 73 measured couplings of 45 centres: HSE06's median error in a coupling's size was 7%, with 65 within 30%. DD-PBE0's was 7%, r²SCAN's 10% and PBEsol's 19%. HSE06's median error in 16 measured quadrupole couplings' sizes was 8%, and 58 of 71 centres had the point group of their source's model. Signs weren't checked, and many of the measured values were read from abstracts or from others' tables. Another 8 measured centres have no finished calculation.", "known_error": "In tests in HSE06 on a few centres, the largest coupling of the atom with the most spin changed by up to 7% in a cell twice as large (5 centres, in SiC, AlN, Si₃N₄ and HfO₂), by up to 3% with a higher cutoff and finer grids (9 centres), and by under 1% when relaxed further (10). In the first two of those tests, weaker couplings changed by up to 11% and 6%. All of those were at the Γ point. For five more centres in smaller cells of InGaZnO₄, In₂O₃ and ZnO, three of them at a mean-value point, the higher cutoff and finer grids changed none by over 4%. In narrower gaps the spin reaches further, and the errors are larger: for Se⁺ in Si, in PBEsol, 512 sites on a mesh changed the nearest Si's coupling by about 20%, and a weaker one by over a factor of two. Each PAW file was tested on a few small radicals or free ions, against all-electron X2C in PySCF in the same functional, with the coupling's operator by our own code. Each isotope below has VASP's error in a for the worst test with s-like spin, and for the worst with pure p or d spin, whose a comes from polarisation alone, where there was such a test. Those errors are percentages of the all-electron HSE06 value, and a positive one lies on the side away from zero. With p or d spin, much of r²SCAN's and PBEsol's difference from HSE06 in a is this error in the core's treatment, so b and the atoms' spins compare the functionals more fairly. The field gradients weren't tested in that way. Quadrupole couplings of B, Zn, Ga, Ge and In may be somewhat off. Searching 61 defects again, with three times the random moves, found a lower state at 7 of their 183 stable charges (4%).", "definitions": "Couplings are for H = S·A·I, with the state's whole spin S, and include the sign of the isotope's magnetic moment. The isotropic part a is the contact term. The axial part b is half of the dipolar principal value of largest size, so an axial tensor has a + 2b along its axis and a − b across it. At g = 2, 28.0 MHz splits a line by 1 mT. Vzz is the electric field gradient's principal value of largest size, and η is |Vxx − Vyy|/|Vzz|. In the methods other than HSE06, b and Vzz are from the principal values whose axes lie nearest to HSE06's. An atom's spin is the net spin, in electrons, of all the space that is nearer to it than to any other atom, so a vacancy's is shared among its neighbours. The parts by angular momentum are those within its PAW sphere, which misses much of a diffuse orbital and can take in some of a neighbour's. Places are in Å from the defect's middle. They and the axes are in the Cartesian frame of the primitive cell below. A small v is a vacancy.", "structure_in_HSE06": {"in_words": "One Ca lies on a 4-fold site of Ga, with 4 N at 2.20 to 2.26 Å.", "atoms_as_element_x_y_z_spin": ["Ca 0.00 0.00 0.00 0.04", "N 0.07 2.12 -0.61 0.01", "N 1.87 -0.99 -0.61 0.01", "N 0.07 0.04 2.24 0.00", "N -1.87 -1.08 -0.67 0.77"]}, "spin_on_all_atoms_by_element": {"HSE06": {"Ca": 0.04, "Ga": -0.02, "N": 0.98}, "DD-PBE0": {"Ca": 0.04, "Ga": -0.02, "N": 0.98}, "r²SCAN": {"Ca": 0.04, "Ga": -0.03, "N": 0.99}, "PBEsol": {"Ca": 0.03, "Ga": 0.0, "N": 0.97}, "PBEsol on the mesh": {"Ca": 0.03, "Ga": 0.0, "N": 0.96}}, "isotopes": {"⁴³Ca": {"I": "7/2", "γ/2π_MHz/T": -2.869, "Q_barn": -0.0408, "natural_abundance_percent": 0.135, "tests_on_radicals": {"with s-like spin": {"all_electron_a_in_HSE06_MHz": -299, "VASP's_error_percent": {"HSE06": 2, "r²SCAN": 3, "PBEsol": 3}}, "VASP's_error_in_b_in_HSE06_percent": -3}}, "¹⁴N": {"I": "1", "γ/2π_MHz/T": 3.078, "Q_barn": 0.02044, "natural_abundance_percent": 99.632, "tests_on_radicals": {"with s-like spin": {"all_electron_a_in_HSE06_MHz": 127, "VASP's_error_percent": {"HSE06": 2, "r²SCAN": 13, "PBEsol": 5}}, "with pure p spin": {"all_electron_a_in_HSE06_MHz": 26.2, "VASP's_error_percent": {"HSE06": 6, "r²SCAN": 67, "PBEsol": 22}}, "VASP's_error_in_b_in_HSE06_percent": 3}}, "⁶⁹Ga": {"I": "3/2", "γ/2π_MHz/T": 10.248, "Q_barn": 0.171, "natural_abundance_percent": 60.108, "tests_on_radicals": {"with s-like spin": {"all_electron_a_in_HSE06_MHz": 1783, "VASP's_error_percent": {"HSE06": -1, "r²SCAN": -3, "PBEsol": 0}}, "with pure p spin": {"all_electron_a_in_HSE06_MHz": -310, "VASP's_error_percent": {"HSE06": 22, "r²SCAN": 31, "PBEsol": 5}}, "VASP's_error_in_b_in_HSE06_percent": -2}}}, "about_the_shells": "No symmetry was imposed on the runs. The approximate point group has those of the crystal's operations that keep the nearby atoms within 0.07 Å (0.2 Å in a flexible network, if its bonds match), and the main spins and their couplings within 15%, in HSE06 or on a mesh if one was run. Spins and tensors are averaged over it, since the supercell and its k-point often have less symmetry than the defect. Where they split like nuclei by more than that, the group found is too low. A shell is the nuclei of one element that lie about as far from the defect's middle and whose principal values match within about 5% of the largest, by symmetry or by chance. Its values are their mean, and its place, neighbours and axis are those of one of them. Only the defect's own atoms, those with the most spin and the most strongly coupled are given, and none that lies nearly as close to the defect's image in the next cell. The values are for one frozen structure, whose spin can be gathered on fewer atoms than ESR finds. A real centre that hops or tunnels between like distortions shows their average, and one on another of the host's sites may differ.", "approximate_point_group": "Cs", "shells": [{"nucleus": "⁴³Ca", "count": 1, "role": "the defect's own", "place_Å": "0.00 0.00 0.00", "from_the_nearest_atom_with_the_most_spin_Å": 2.26, "neighbours": "4 N at 2.20 to 2.26 Å", "spin_on_each_atom": {"HSE06": 0.042, "DD-PBE0": 0.041, "r²SCAN": 0.037, "PBEsol": 0.031, "PBEsol on the mesh": 0.034}, "spin_in_its_sphere_in_HSE06": {"s": 0.004, "p": 0.011, "d": 0.027}, "isotropic_a_MHz": {"HSE06": -12.1, "DD-PBE0": -5.72, "r²SCAN": -1.02, "PBEsol": 4.5, "PBEsol on the mesh": 6.3}, "axial_b_MHz": {"HSE06": -6.92, "DD-PBE0": -6.83, "r²SCAN": -6.21, "PBEsol": -4.43, "PBEsol on the mesh": -5.48}, "principal_values_in_HSE06_MHz": [-26.0, -5.22, -5.18], "axis_of_b_in_HSE06": "0.83 0.48 0.27", "quadrupole_coupling_eQVzz/h_MHz": {"HSE06": -3.74, "DD-PBE0": -3.57, "r²SCAN": -2.86, "PBEsol": -1.65, "PBEsol on the mesh": -2.23}, "η_in_HSE06": 0.28}, {"nucleus": "¹⁴N", "count": 1, "role": "the one with the most spin in HSE06", "place_Å": "-1.87 -1.08 -0.67", "neighbours": "3 Ga at 1.96 to 1.98 Å and 1 Ca at 2.26 Å", "spin_on_each_atom": {"HSE06": 0.766, "DD-PBE0": 0.717, "r²SCAN": 0.622, "PBEsol": 0.391, "PBEsol on the mesh": 0.435}, "spin_in_its_sphere_in_HSE06": {"s": 0.02, "p": 0.505}, "isotropic_a_MHz": {"HSE06": 28.0, "DD-PBE0": 24.9, "r²SCAN": 41.9, "PBEsol": 12.5, "PBEsol on the mesh": 13.5}, "core's_part_of_a_in_HSE06_MHz": -36.7, "axial_b_MHz": {"HSE06": 36.0, "DD-PBE0": 34.0, "r²SCAN": 29.9, "PBEsol": 18.0, "PBEsol on the mesh": 20.1}, "principal_values_in_HSE06_MHz": [100, -8.08, -8.03], "axis_of_b_in_HSE06": "0.82 0.48 0.31", "quadrupole_coupling_eQVzz/h_MHz": {"HSE06": 3.99, "DD-PBE0": 3.55, "r²SCAN": 2.57, "PBEsol": 0.41, "PBEsol on the mesh": 0.81}, "η_in_HSE06": 0.02}, {"nucleus": "⁶⁹Ga", "count": 2, "place_Å": "-3.23 0.08 0.13", "from_the_nearest_atom_with_the_most_spin_Å": 1.96, "neighbours": "4 N at 1.93 to 1.96 Å", "spin_on_each_atom": {"HSE06": -0.008, "DD-PBE0": -0.007, "r²SCAN": -0.008, "PBEsol": -0.002, "PBEsol on the mesh": -0.002}, "spin_in_its_sphere_in_HSE06": {"s": -0.006, "p": -0.012, "d": 0.008}, "isotropic_a_MHz": {"HSE06": -97.0, "DD-PBE0": -92.4, "r²SCAN": -90.1, "PBEsol": -55.3, "PBEsol on the mesh": -58.5}, "axial_b_MHz": {"HSE06": 1.34, "DD-PBE0": 1.78, "r²SCAN": 2.16, "PBEsol": 2.33, "PBEsol on the mesh": 2.44}, "principal_values_in_HSE06_MHz": [-99.3, -97.3, -94.3], "axis_of_b_in_HSE06": "0.97 0.16 0.20", "quadrupole_coupling_eQVzz/h_MHz": {"HSE06": 21.5, "DD-PBE0": 20.4, "r²SCAN": 17.7, "PBEsol": 13.4, "PBEsol on the mesh": 14.2}, "η_in_HSE06": 0.29}, {"nucleus": "⁶⁹Ga", "count": 1, "place_Å": "-1.56 -0.90 -2.62", "from_the_nearest_atom_with_the_most_spin_Å": 1.98, "neighbours": "4 N at 1.92 to 1.98 Å", "spin_on_each_atom": {"HSE06": -0.006, "DD-PBE0": -0.005, "r²SCAN": -0.006, "PBEsol": 0.0, "PBEsol on the mesh": 0.0}, "spin_in_its_sphere_in_HSE06": {"s": -0.005, "p": -0.011, "d": 0.009}, "isotropic_a_MHz": {"HSE06": -83.4, "DD-PBE0": -81.1, "r²SCAN": -84.0, "PBEsol": -52.5, "PBEsol on the mesh": -56.2}, "axial_b_MHz": {"HSE06": -2.03, "DD-PBE0": -1.94, "r²SCAN": -2.18, "PBEsol": -1.94, "PBEsol on the mesh": -1.86}, "principal_values_in_HSE06_MHz": [-87.5, -83.3, -79.5], "quadrupole_coupling_eQVzz/h_MHz": {"HSE06": 25.7, "DD-PBE0": 24.4, "r²SCAN": 21.5, "PBEsol": 16.5, "PBEsol on the mesh": 17.5}, "η_in_HSE06": 0.24}, {"nucleus": "⁶⁹Ga", "count": 1, "place_Å": "-4.72 -2.73 0.10", "from_the_nearest_atom_with_the_most_spin_Å": 3.38, "neighbours": "4 N at 1.93 to 1.95 Å", "spin_on_each_atom": {"HSE06": -0.002, "DD-PBE0": -0.002, "r²SCAN": -0.002, "PBEsol": -0.001, "PBEsol on the mesh": -0.001}, "spin_in_its_sphere_in_HSE06": {"s": -0.001, "p": -0.001}, "isotropic_a_MHz": {"HSE06": -11.3, "DD-PBE0": -12.4, "r²SCAN": -16.5, "PBEsol": -14.7, "PBEsol on the mesh": -14.3}, "axial_b_MHz": {"HSE06": 0.53, "DD-PBE0": 0.52, "r²SCAN": 0.57, "PBEsol": 0.56, "PBEsol on the mesh": 0.51}, "principal_values_in_HSE06_MHz": [-12.0, -11.6, -10.2], "axis_of_b_in_HSE06": "0.84 0.48 -0.24", "quadrupole_coupling_eQVzz/h_MHz": {"HSE06": -3.85, "DD-PBE0": -3.76, "r²SCAN": -3.29, "PBEsol": -2.34, "PBEsol on the mesh": -2.65}, "η_in_HSE06": 0.32}, {"nucleus": "¹⁴N", "count": 2, "place_Å": "-4.75 -0.89 -0.55", "from_the_nearest_atom_with_the_most_spin_Å": 2.89, "neighbours": "4 Ga at 1.93 to 1.96 Å", "spin_on_each_atom": {"HSE06": 0.059, "DD-PBE0": 0.064, "r²SCAN": 0.066, "PBEsol": 0.057, "PBEsol on the mesh": 0.059}, "spin_in_its_sphere_in_HSE06": {"s": 0.002, "p": 0.044}, "isotropic_a_MHz": {"HSE06": 3.99, "DD-PBE0": 3.36, "r²SCAN": 4.71, "PBEsol": 1.95, "PBEsol on the mesh": 2.0}, "core's_part_of_a_in_HSE06_MHz": -3.3, "axial_b_MHz": {"HSE06": 3.36, "DD-PBE0": 3.61, "r²SCAN": 3.7, "PBEsol": 3.05, "PBEsol on the mesh": 3.13}, "principal_values_in_HSE06_MHz": [10.7, 0.64, 0.63], "axis_of_b_in_HSE06": "0.99 0.10 0.03", "quadrupole_coupling_eQVzz/h_MHz": {"HSE06": 0.26, "DD-PBE0": 0.3, "r²SCAN": 0.3, "PBEsol": 0.28, "PBEsol on the mesh": 0.26}, "η_in_HSE06": 0.41}, {"nucleus": "⁶⁹Ga", "count": 2, "place_Å": "-3.12 -5.51 0.11", "from_the_nearest_atom_with_the_most_spin_Å": 4.67, "neighbours": "4 N at 1.93 to 1.95 Å", "spin_on_each_atom": {"HSE06": 0.003, "DD-PBE0": 0.004, "r²SCAN": 0.003, "PBEsol": 0.003, "PBEsol on the mesh": 0.003}, "spin_in_its_sphere_in_HSE06": {"p": 0.004, "d": 0.002}, "isotropic_a_MHz": {"HSE06": -6.09, "DD-PBE0": -8.13, "r²SCAN": -13.2, "PBEsol": -9.91, "PBEsol on the mesh": -8.8}, "axial_b_MHz": {"HSE06": 3.02, "DD-PBE0": 3.23, "r²SCAN": 3.05, "PBEsol": 2.46, "PBEsol on the mesh": 2.74}, "principal_values_in_HSE06_MHz": [-9.21, -9.01, -0.06], "axis_of_b_in_HSE06": "-0.02 0.95 -0.32", "quadrupole_coupling_eQVzz/h_MHz": {"HSE06": -5.43, "DD-PBE0": -5.34, "r²SCAN": -4.83, "PBEsol": -3.8, "PBEsol on the mesh": -4.14}, "η_in_HSE06": 0.82}, {"nucleus": "⁶⁹Ga", "count": 2, "place_Å": "-4.72 -0.88 -2.51", "from_the_nearest_atom_with_the_most_spin_Å": 3.4, "neighbours": "4 N at 1.94 to 1.96 Å", "spin_on_each_atom": {"HSE06": -0.002, "DD-PBE0": -0.002, "r²SCAN": -0.002, "PBEsol": -0.001, "PBEsol on the mesh": -0.001}, "spin_in_its_sphere_in_HSE06": {"p": -0.001}, "isotropic_a_MHz": {"HSE06": -5.34, "DD-PBE0": -6.23, "r²SCAN": -8.97, "PBEsol": -9.72, "PBEsol on the mesh": -8.88}, "axial_b_MHz": {"HSE06": 0.44, "DD-PBE0": 0.41, "r²SCAN": 0.4, "PBEsol": 0.35, "PBEsol on the mesh": 0.32}, "principal_values_in_HSE06_MHz": [-6.02, -5.53, -4.46], "axis_of_b_in_HSE06": "0.93 0.02 0.37", "quadrupole_coupling_eQVzz/h_MHz": {"HSE06": -5.27, "DD-PBE0": -5.18, "r²SCAN": -4.84, "PBEsol": -4.06, "PBEsol on the mesh": -4.27}, "η_in_HSE06": 0.97}], "agreement_between_methods": {"about": "Each is against HSE06. The overlap is 1 − Σ|s − s′|/Σ(|s| + |s′|) over all atoms, and is 1 where their spins are the same. The counts and the mean are over the shells above that have a principal value of 5 MHz or more in HSE06, and the mean is of the changes' sizes, in the principal value whose axis lies nearest to that of HSE06's largest.", "DD-PBE0": {"overlap_of_the_atoms'_spins": 0.95, "shells_with_the_same_sign_of_a": "8 of 8", "same_strongest_shell": false, "mean_change_in_the_largest_principal_value_percent": 11}, "r²SCAN": {"overlap_of_the_atoms'_spins": 0.85, "shells_with_the_same_sign_of_a": "8 of 8", "same_strongest_shell": true, "mean_change_in_the_largest_principal_value_percent": 32}, "PBEsol": {"overlap_of_the_atoms'_spins": 0.62, "shells_with_the_same_sign_of_a": "7 of 8", "same_strongest_shell": false, "mean_change_in_the_largest_principal_value_percent": 47}}, "host_crystal": {"space_group": "P6_3mc", "primitive_cell_Å": ["3.1839 0.0000 0.0000", "-1.5920 2.7574 0.0000", "0.0000 0.0000 5.1846"], "supercell_matrix": [[3, -1, 1], [-2, -3, 2], [1, -2, -2]], "nearest_image_Å": 12.6}, "run_times": ["a rough start in PBEsol or PBEsol+U, an HSE06 relaxation, and the couplings in HSE06 and then in the three other methods, and in PBEsol on a mesh, in VASP (156 atoms): 8,642 s on 32 vCPUs (AMD EPYC)."]}